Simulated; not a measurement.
{"formula": "NbTeSe4", "space_group": "C2/c", "property": "plasma frequency and Fermi velocity", "method": {"name": "r²SCAN+rVV10", "program": "Our DFT code and BoltzTraP2 26.3.1", "known_error": "In our tests on 28 metals, its plasma frequencies missed the measured ones by 13% in the median and were mostly too high, most of all in the magnets Fe and FeSn, at 1.7 and 2.6 times the measured."}, "notes": ["BoltzTraP2 interpolated the bands from 4181 irreducible k-points. The sums over the Fermi surface are at 300 K, without spin–orbit coupling. The plasma frequency is Drude's, unscreened. All electrons are taken to have one mean free path λ, which isn't calculated. Correlations that make electrons heavier are left out."], "structure": {"cell": {"a": 9.019, "b": 11.196, "c": 6.347, "beta": 109.49}, "sites": [["Nb", "4e", 0, 0.0011, 0.25], ["Te", "4e", 0, 0.4694, 0.25], ["Se", "8f", 0.0681, 0.1799, 0.5327], ["Se", "8f", 0.2164, 0.1009, 0.1034]], "relaxed_in": "r²SCAN+rVV10", "starting_structure": "a calculated one from the Alexandria database"}, "values": {"plasma_frequency_eV": 1.86, "rms_fermi_velocity_1e5_m_per_s": 2.95, "resistivity_times_mean_free_path_1e-16_ohm_m2": 49.6, "lowest_plasma_frequency_eV": 1.18, "highest_plasma_frequency_eV": 2.72, "resistivity_times_mean_free_path_along_best_axis_1e-16_ohm_m2": 26.8, "resistivity_times_mean_free_path_along_worst_axis_1e-16_ohm_m2": 100}, "ground_state": {"method": "r²SCAN+rVV10", "program": "our DFT code", "energy_above_hull_meV_per_atom": 70, "magnetic_order": "none"}, "repeats": [{"of": "a sum over the Fermi surface", "report": ["Fermi surface at 300 K, on the structure that our DFT code relaxed, by BoltzTraP2 on VASP's bands in r²SCAN+rVV10 without spin–orbit coupling.", "The plasma frequency is 2.61 eV along c, 1.24 along b and 1.09 normal to the bc plane, with a root mean square of 1.79. The root-mean-square velocity is 2.81 × 10⁵ m/s. On its own k-mesh and at 300 K, this sum has 0.39 states per eV and atom at the Fermi level.", "With one mean free path for all electrons, the resistivity times that path is 28.3 × 10⁻¹⁶ Ω m² along c, 75.3 along b and 107 normal to the bc plane, with a harmonic mean of 51.7.", "Each run chooses its own uniform k-mesh, which here has 2,160 points, so part of any difference from another run may be the mesh's."], "run_times": {"this_calculation": ["BoltzTraP2, band interpolation and Boltzmann transport, 3 runs (12 atoms, 4 bands): from 2 s (84 irreducible k-points) to 3 s (589 irreducible k-points) on 4 vCPUs (Intel Xeon), summing to 8 s."]}}], "notes_on_the_results": {"notes": ["The plasma frequency is 2.72 eV along c, 1.27 along b and 1.18 normal to the bc plane, with a root mean square of 1.86. On their own k-mesh, these sums have 0.38 states per eV and atom at the Fermi level.", "The resistivity times λ is 26.8 × 10⁻¹⁶ Ω m² along c, 76.0 along b and 100 normal to the bc plane, with a harmonic mean of 49.6."]}, "run_times": {"this_property": ["Our DFT code, r²SCAN+rVV10 single point with band energies, 11 runs (12 atoms, 160 k-points): from 15 s (bands at 84 k-points) to 72 s (bands at 1,394 k-points) on 16 vCPUs (AMD EPYC), summing to 7.7 min.", "BoltzTraP2, band interpolation and Boltzmann transport, 4 runs (12 atoms): from 4 s (4 bands, 84 irreducible k-points) to 11 s (5 bands, 1,505 irreducible k-points) on 4 vCPUs (AMD EPYC), summing to 23 s.", "BoltzTraP2, band interpolation and Boltzmann transport (12 atoms, 5 bands, 4,181 irreducible k-points): 57 s on 32 vCPUs (AMD EPYC).", "Together these used 2.6 vCPU-hours."]}}